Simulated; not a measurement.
{"formula": "TiO2", "space_group": "Pbca", "property": "band gap under pressure", "method": {"name": "r²SCAN, from cells of slightly less and more volume with the shape and atoms relaxed, at 0 K", "program": "dft", "known_error": "In our tests of r²SCAN on nine mostly stiff crystals without moments, the gap's dE/d ln V was on average 1.0 eV from the measured one and its dE/dP 7 meV per GPa, though a soft crystal's error per GPa can be many times that."}, "notes": ["The remaining notes are on the crystal's structure and ground state.", "The gap in r²SCAN is typically 20 to 30% too narrow, by our tests."], "caution": "Some of these results are doubtful; see the notes after them.", "structure": {"cell": {"a": 5.136, "b": 9.188, "c": 5.453}, "sites": [["Ti", "8c", 0.1382, 0.129, 0.0945], ["O", "8c", 0.0354, 0.7303, 0.11], ["O", "8c", 0.1829, 0.5102, 0.3509]], "relaxed_in": "r²SCAN", "starting_structure": "a measured one from the Crystallography Open Database"}, "values": {"gap_slope_with_pressure_meV_per_GPa": null, "gap_slope_with_log_volume_eV": null, "least_direct_gap_slope_with_log_volume_eV": null, "hydrostatic_bulk_modulus_GPa": 216}, "measured": ["Measured on TiO2 (rutile, P42/mnm): bulk modulus 210 GPa (298 K).", "Measured on TiO2 (tetragonal): bulk modulus 206 GPa (polycrystal, 293 K, isotropic average from single-crystal data).", "Measured on TiO2 (phase not stated): bulk modulus 214 GPa (adiabatic)."], "ground_state": {"method": "r²SCAN", "program": "dft", "energy_above_hull_meV_per_atom": 0, "band_gap_eV": 2.74, "magnetic_order": "none"}, "notes_on_the_results": {"notes": ["With 2% less and more volume (steps of 0.02 in ln V), and the shape and atoms relaxed, the pressure changes by +4.54 and −4.10 GPa, which is a bulk modulus of 216 GPa. Each 1% of volume changes a by 0.34%, b by 0.31% and c by 0.36%.", "The r²SCAN gap changes by +1 meV when squeezed and by +12 meV when stretched. Those make no single slope. The squeezed side alone gives a dE/d ln V of −0.06 eV and the stretched side 0.59, and neither counts as a result.", "The least direct gap changes by +1 meV when squeezed and by +12 meV when stretched. Those make no single slope. The squeezed side alone gives a dE/d ln V of −0.06 eV and the stretched side 0.59, and neither counts as a result."]}, "run_times": {"this_property": ["r²SCAN relaxation in a fixed cell, 6 runs (24 atoms, 150 k-points): from 10 s (2 steps) to 51 s (5 steps) on 16 vCPUs, summing to 3.0 min.", "r²SCAN single point with band energies, 3 runs (24 atoms, 36 k-points, bands at 36 k-points): 4 s each on 16 vCPUs (AMD EPYC), summing to 12 s.", "Together these used 50 vCPU-minutes."]}}